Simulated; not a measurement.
{"material": "amorphous Zr₆₈Al₃₂ oxide", "nominal_atomic_percent": {"Al": 11.27, "O": 64.79, "Zr": 23.94}, "how_its_cells_were_made": "The learned potential PET-MAD-S 1.6 cooled 6 melts of about 100 atoms (starting temperature 3600 to 4000 K) at 79 to 88 K/ps, with its pressure corrected to DFT's, to 45% of their starting temperature, and then to 300 K in a few ps. VASP, in r²SCAN+rVV10 without spin, then relaxed each glass's atoms and volume at 0 K. Springs kept the hot anions from pairing. So fast a quench leaves more disorder than a real glass has, and the composition may really crystallise or unmix.", "cells": 6, "density": {"method": "The volume that VASP's r²SCAN+rVV10 gave after the learned potential's quench.", "known_error": "It was 4% from the measured density (root mean square) in 45 oxide glasses and dense films.", "g_per_cm3": 4.89}, "thermal_conductivity": {"method": "Calculated by the harmonic theory of Allen and Feldman, in r²SCAN+rVV10 without spin, by our plane-wave PAW DFT code. That relaxed each cell's atoms again at its volume, to 0.003 eV/Å, and found its force constants by perturbation theory, at 500 eV and Γ. They were interpolated to 4×4×4 wavevectors, with the long-ranged forces of the Born charges. A mode's diffusivity sums its couplings to the others by the heat flux, and we gave that sum's delta function a Gaussian's standard deviation of 1.2 to 1.3 meV, which is four spacings of the lower half of the modes. The modes have Bose–Einstein statistics, and the structure is frozen at every temperature. Anharmonicity, the long free paths of sound waves, any electrons' heat and a film's interfaces are left out.", "known_error": "It usually reads low, and it failed its check on films. For about 55 bulk oxide glasses at room temperature, it gave a median 0.8 of the measured value, and 0.65 to 1.1 for eight in ten. About a quarter of those were measured as diffusivities, which we multiplied by our own heat capacities. For 19 oxide and nitride films the median was 0.8 too, but that range was 0.5 to 1.6, and it predicted the changes between one laboratory's films no better than assuming none. In–Zn and In–Ga–Zn oxides read 0.45 to 0.75, and no oxide of Hf or Zr could be checked. Other temperatures are nearly unchecked, and the cold values can be much lower still, as Si₃N₄'s was at 100 K.", "numerical_tests": "In tests on three to fourteen oxide cells each, other k-points, a higher cutoff or HSE06 moved the value at 300 K by under 2%. Twice the atoms moved Al₂O₃'s by 2%, and SiO₂'s by −1 ± 8%. VASP's force constants, with our own sum, agreed within 3% in two cells.", "at_300_k_w_per_m_k": 1.06, "its_standard_error_over_the_cells": 0.02, "by_cell_at_300_k_w_per_m_k": {"1": 1.02, "2": 1.03, "3": 1.1, "4": 1.01, "5": 1.13, "6": 1.08}, "thermal_diffusivity_at_300_k_mm2_per_s": 0.422, "by_temperature_w_per_m_k": {"100 K": 0.474, "150 K": 0.695, "200 K": 0.858, "250 K": 0.976, "300 K": 1.06, "400 K": 1.17, "500 K": 1.23, "600 K": 1.26}}, "minimum_thermal_conductivity": {"method": "Cahill and Pohl's formula, for comparison, with the speeds of sound from Voigt's averages of VASP's r²SCAN+rVV10 elastic constants. For those a learned potential proposed how the ions follow a strain.", "known_error": "For about 75 oxides and nitrides, the value at 300 K was a median 1.0 times the measured one, and 0.7 to 1.6 for eight in ten. Such cells' Young's moduli average about a fifth under the measured ones, so the speeds are probably a tenth low.", "longitudinal_and_transverse_speeds_km_per_s": [6.35, 3.28], "at_300_k_w_per_m_k": 1.1, "at_high_temperature_w_per_m_k": 1.4}, "thermodynamics": {"method": "Our harmonic sums over the same r²SCAN+rVV10 modes of our DFT code, at constant volume.", "known_error": "They weren't checked against measurements. They leave out anharmonicity, expansion, the glass transition and the configurational entropy.", "heat_capacity_j_per_g_k": {"100 K": 0.182, "150 K": 0.297, "200 K": 0.39, "250 K": 0.461, "300 K": 0.514, "400 K": 0.582, "500 K": 0.621, "600 K": 0.645}, "vibrational_entropy_at_300_k_j_per_k_and_mole_of_atoms": 17.1, "zero_point_energy_mev_per_atom": 74.6}, "vibrations": {"method": "Our sums over the same harmonic r²SCAN+rVV10 modes and Allen–Feldman diffusivities of our DFT code, with the cells pooled. A participation ratio is 1 where all atoms share a mode's energy equally.", "known_error": "They weren't checked against measurements. In four cells of various glasses, VASP's wavenumbers agreed within about 5 cm⁻¹ (root mean square). So small a cell describes the lowest band poorly, and overstates a localised mode's participation ratio.", "columns": ["per cent of the modes", "their mean diffusivity in mm²/s", "per cent of the conductivity at 300 K", "their mean participation ratio at Γ", "per cent of the infrared intensity at Γ, by the Born charges of every cell"], "by_wavenumber_per_cm": {"0 to 50": [0.9, 1.351, 3.9, 0.21, 0.1], "50 to 100": [4.2, 0.722, 9.8, 0.26, 0.9], "100 to 150": [7.2, 0.552, 12.6, 0.3, 1.5], "150 to 200": [8.3, 0.498, 12.7, 0.36, 3.1], "200 to 250": [8.6, 0.447, 11.3, 0.43, 6.2], "250 to 300": [8.5, 0.407, 9.8, 0.46, 8.6], "300 to 350": [8.1, 0.371, 8.1, 0.46, 10.7], "350 to 400": [7.5, 0.355, 6.7, 0.44, 10.9], "400 to 450": [7.4, 0.333, 5.7, 0.42, 11.1], "450 to 500": [7.4, 0.326, 5.2, 0.41, 11.4], "500 to 550": [6.6, 0.311, 4.1, 0.37, 9.8], "550 to 600": [5.8, 0.298, 3.1, 0.34, 6.9], "600 to 650": [4.2, 0.301, 2.1, 0.32, 6.0], "650 to 700": [3.9, 0.305, 1.7, 0.28, 3.0], "700 to 750": [4.0, 0.284, 1.5, 0.26, 3.3], "750 to 800": [3.4, 0.253, 1.0, 0.19, 2.7], "800 to 850": [2.3, 0.227, 0.5, 0.14, 2.1], "850 to 900": [1.3, 0.155, 0.2, 0.06, 1.0], "900 to 950": [0.5, 0.082, 0.0, 0.04, 0.7], "950 to 1000": [0.1, 0.139, 0.0, 0.02, 0.1]}}, "dielectric_response": {"method": "Perturbation theory in r²SCAN+rVV10 by our DFT code, on a shifted 2×2×2 mesh, with the ions' part from the harmonic modes at Γ. One soft mode can dominate that part in a cell, so these are medians over every cell.", "known_error": "These weren't themselves checked against measurements. In 356 oxide cells both constants were a median 2% above those of a method in VASP, whose static constant erred by about 25% against measured oxides. That one was 1.6 to 1.8 times too high for five of nine films with much La or Zr, and only 0.4 to 0.6 of the four highest measured constants, those of Nb₂O₅, SrTa₂O₆, LaLuO₃ and a bismuth borate.", "electronic_dielectric_constant": 4.19, "static_dielectric_constant": 18.9, "mean_born_charges_e": {"Al": 3.02, "O": -2.37, "Zr": 5.01}}, "run_times": ["r²SCAN+rVV10 relaxation, perturbation theory with a field and Allen–Feldman sums in our DFT code, 6 runs (97 to 102 atoms): 422 to 542 s each on 16 vCPUs (AMD EPYC)."]}